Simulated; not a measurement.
{"formula": "Ta3Ru4Zn", "space_group": "P4/mmm", "property": "relaxed structure and formation energy", "method": {"name": "r²SCAN", "program": "dft", "known_error": "On alloys and other crystals with few anions or none in our tests, it missed measured formation enthalpies by 0.05 eV per atom and volumes by 1.5% on average. Its competing phases and elements may have used any of our builds. Put on one zero, their energies agreed within 0.13 meV per atom in nine of ten, but about one magnetic run in fifty ended in another state."}, "notes": ["A learned potential took the relaxation's first steps, and DFT finished it. No distortion of lower symmetry was looked for, except any that an order of spins or orbitals brings, so the crystal may be unstable against one.", "The values with spin–orbit coupling rest on a further run, with no atom moved. All the others leave it out.", "The hull is built from a list of measured and predicted phases of these elements, in the same method. Most of those were relaxed by a learned potential and then loosely by DFT, which in a few left the potential's cell as it was.", "In our tests the cohesive energies of 22 transition metals missed by 0.4 eV per atom on average, and a compound carries its elements' errors in proportion.", "The states at the Fermi level are averaged over about 0.1 eV.", "A label such as Ta1 counts that element's sites, in the structure's order.", "The formation energy is relative to bcc Ta, hcp Ru and hcp Zn.", "Our list of phases has no other structure of this formula, so none was compared."], "values": {"formation_energy_eV_per_atom": -0.464, "energy_above_hull_meV_per_atom": 0, "cohesive_energy_eV_per_atom": 6.78, "band_gap_eV": 0.0, "states_at_fermi_level_per_eV_per_atom": 0.46, "unenhanced_sommerfeld_coefficient_mJ_per_K2_per_mol_of_atoms": 1.09, "density_g_per_cm3": 13.94, "volume_Å3_per_atom": 15.07, "magnetic_order": "none", "formation_energy_with_spin_orbit_eV_per_atom": -0.472, "band_gap_with_spin_orbit_eV": 0.0, "states_at_fermi_level_with_spin_orbit_per_eV_per_atom": 0.46, "dimensions_of_bonding": 3, "is_polar": false, "nearest_neighbours_Å": {"Ru–Zn": 2.69, "Ta–Ru": 2.69}, "neighbours": {"Ta1": "8 Ru at 2.70 Å and 6 Ta (2 at 3.11 and 4 at 3.12 Å)", "Ta2": "8 Ru at 2.69 Å, 2 Ta at 3.11 Å and 4 Zn at 3.12 Å", "Ta3": "8 Ru at 2.70 Å, 2 Zn at 3.11 Å and 4 Ta at 3.12 Å", "Ru": "6 Ta (2 at 2.69 and 4 at 2.70 Å), 2 Zn at 2.69 Å and 6 Ru (1 at 3.09 and 5 at 3.12 Å)", "Zn": "8 Ru at 2.69 Å and 6 Ta (2 at 3.11 and 4 at 3.12 Å)"}, "lowest_mixture_of_other_formulas": [{"formula": "Ta2Ru3Zn", "space_group": "P4/mmm", "share_of_atoms": 0.75, "formation_energy_eV_per_atom": -0.466, "structure_is_from": "Alexandria"}, {"formula": "TaRu", "space_group": "P2/m", "share_of_atoms": 0.25, "formation_energy_eV_per_atom": -0.429, "structure_is_from": "our own calculations"}], "energy_above_that_mixture_meV_per_atom": -8}, "structure": {"cell": {"a": 4.406, "c": 6.211}, "sites": [["Ta", "1a", 0, 0, 0], ["Ta", "1b", 0, 0, 0.5], ["Ta", "1c", 0.5, 0.5, 0], ["Ru", "4i", 0, 0.5, 0.2515], ["Zn", "1d", 0.5, 0.5, 0.5]], "relaxed_in": "r²SCAN", "before_relaxation": {"source": "a guess, made by putting other elements into another crystal's structure, and relaxing or resizing it with learned potentials", "space_group": "P4/mmm", "cell": {"a": 4.42, "c": 6.218}, "sites": [["Ta", "1a", 0, 0, 0], ["Ta", "1b", 0, 0, 0.5], ["Ta", "1c", 0.5, 0.5, 0], ["Ru", "4i", 0, 0.5, 0.2514], ["Zn", "1d", 0.5, 0.5, 0.5]]}}, "notes_on_the_results": {"notes": ["The relaxed crystal is itself among the listed phases, one built by analogy with a form of Ru₄ZnSi₃.", "No lower state came from starting with parallel or opposed spins."]}, "run_times": {"relaxation_and_ground_state": ["The learned potential PET-MAD, first guess at the structure, which DFT may not use (8 atoms): 9 s on 4 vCPUs (AMD EPYC).", "r²SCAN single point, 9 runs: from 6 s (8 atoms, 256 k-points, light settings) to 19 s (16 atoms, 128 k-points, spin-polarised, light settings) on 4 vCPUs, summing to 1.8 min.", "r²SCAN single point, 2 runs (16 atoms, 128 k-points, spin-polarised, light settings): 9 to 12 s each on 16 vCPUs (AMD EPYC).", "r²SCAN relaxation (8 atoms, 294 k-points, 5 steps): 11 s on 4 vCPUs (AMD EPYC).", "r²SCAN single point with band energies (8 atoms, 392 k-points, bands at 186 k-points): 17 s on 4 vCPUs (AMD EPYC).", "r²SCAN single point with density of states (8 atoms, 245 k-points, 1,960-point k-mesh for the density of states): 14 s on 4 vCPUs (AMD EPYC).", "r²SCAN+SOC single point with density of states (8 atoms, 245 k-points, 1,960-point k-mesh for the density of states): 23 s on 16 vCPUs (AMD EPYC).", "Together these used 22 vCPU-minutes."]}}